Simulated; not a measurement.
{"formula": "Pb3Zn3(TeO6)(PO4)2", "space_group": "P321", "property": "band gap", "method": {"name": "HSE06, without phonons or spin–orbit coupling, but for the values that name the coupling", "program": "dft", "known_error": "In our tests on 56 compounds of Tl, Pb or Bi, HSE06 without spin–orbit coupling missed the measured gap by 0.5 eV on average, and was usually too wide."}, "notes": ["HSE06's band edges were sought on its k-mesh, at points where the ground state's bands lie at or near their edges, and where its own levels pointed to a narrower gap. So a place that symmetry doesn't fix is usually taken from those bands, and is only rough.", "The change that spin–orbit coupling makes to the gap is from HSE06 made self-consistent with it.", "In our tests on 16 gaps under 4 eV, HSE06 with the coupling was 0.2 eV narrower than measured on average, and it can be 1 eV narrower in an ionic crystal.", "Coordinates of k are in the reciprocal axes of the conventional cell."], "structure": {"cell": {"a": 8.402, "c": 5.195}, "sites": [["Pb", "3e", 0.4063, 0, 0], ["Zn", "3f", 0.7506, 0, 0.5], ["P", "2d", "1/3", "2/3", 0.4526], ["Te", "1a", 0, 0, 0], ["O", "2d", "1/3", "2/3", 0.7458], ["O", "6g", 0.0923, 0.2165, 0.7883], ["O", "6g", 0.2007, 0.7269, 0.3382]], "relaxed_in": "r²SCAN", "starting_structure": "a measured one from the Crystallography Open Database"}, "values": {"band_gap_eV": 4.7, "gap_type": "indirect", "valence_top_at": "near k = (0, 0, 0.12)", "conduction_bottom_at": "A", "least_direct_gap_eV": 4.9, "least_direct_gap_at": "A", "band_gap_with_spin_orbit_eV": 4.45, "least_direct_gap_with_spin_orbit_eV": 4.66}, "measured": ["Measured: band gap 4.9 eV (trigonal)."], "ground_state": {"method": "r²SCAN", "program": "dft", "energy_above_hull_meV_per_atom": 0, "band_gap_eV": 3.78, "band_gap_with_spin_orbit_eV": 3.56, "magnetic_order": "none"}, "run_times": {"this_property": ["HSE06 single point with band energies, 2 runs (23 atoms): 33 s (16 k-points, bands at 1 k-point) and 69 s (36 k-points, bands at 5 k-points) on 16 vCPUs (AMD EPYC).", "HSE06+SOC single point with band energies (23 atoms, 16 k-points, bands at 1 k-point): 3.3 min on 32 vCPUs (AMD EPYC).", "Together these used 2.2 vCPU-hours."]}}